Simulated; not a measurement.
{"formula": "Mn(VO)2(PO4)2", "space_group": "P2_1/c", "property": "effective masses", "method": {"name": "r²SCAN+U without spin–orbit coupling or phonons, as the bare bands' conductivity masses, averaged over each edge's carriers at 300 K", "program": "The DFT code and BoltzTraP2 26.3.1"}, "notes": ["A carrier's mass is the harmonic mean over directions.", "The distance to the next band is the least at one k-point, among the states within 0.1 eV of the edge.", "The moments are held in their order, which a real crystal may have lost at 300 K. Another order, even of nearly the same energy, can halve or double a heavy mass.", "Values are capped at 50 mₑ. A heavier mass is only rough, and the interpolation's noise can make it far too light.", "These masses can depend strongly on the U, and with the same U two codes differed by a quarter in one of our tests. Real carriers in such a crystal may hop as small polarons, which are left out.", "The remaining notes are on the crystal's structure and ground state.", "In our tests on oxides, the gap in r²SCAN with a U missed measured ones by 0.5 eV on average, and was about as often too wide as too narrow.", "r²SCAN+U can choose the wrong magnetic order, or give one to a crystal that really has none."], "caution": "Some of these results are doubtful; see the notes after them.", "structure": {"cell": {"a": 6.334, "b": 7.453, "c": 7.42, "beta": 90.17}, "sites": [["Mn", "2a", 0, 0, 0], ["V", "4e", 0.2612, 0.2166, 0.3273], ["P", "4e", 0.2502, 0.6154, 0.1236], ["O", "4e", 0.0556, 0.7411, 0.1235], ["O", "4e", 0.2286, 0.0132, 0.7865], ["O", "4e", 0.2382, 0.1637, 0.1108], ["O", "4e", 0.2596, 0.5087, 0.9488], ["O", "4e", 0.4414, 0.7387, 0.1433]], "relaxed_in": "r²SCAN+U (U = 1.7 eV on Mn and 1 eV on V)", "starting_structure": "a guess, made by putting other elements into another crystal's structure, and relaxing or resizing it with learned potentials"}, "values": {"electron_mass_mₑ": 11, "electron_masses_by_direction_mₑ": {"along c": 4.1, "along a": "over 50", "along b": "over 50"}, "electron_density_of_states_mass_mₑ": 11, "effective_density_of_conduction_states_at_300_K_per_cm3": 8.9e+20, "distance_to_the_next_conduction_band_of_its_spin_eV": 0.0, "hole_mass_mₑ": 24, "hole_masses_by_direction_mₑ": {"at 24° from a": 12, "along b": 33, "at 17° from [101]": "over 50"}, "hole_density_of_states_mass_mₑ": 17, "effective_density_of_valence_states_at_300_K_per_cm3": 1.7e+21, "distance_to_the_next_valence_band_of_its_spin_eV": 0.0}, "ground_state": {"method": "r²SCAN+U", "program": "dft", "energy_above_hull_meV_per_atom": 0, "magnetic_order": "antiferromagnetic"}, "notes_on_the_results": {"notes": ["Electrons: 4.12 mₑ along c, 55 along a and 79 along b, with a harmonic mean of 11.0. Their density-of-states mass, with all bands and valleys, is 10.8 mₑ. At the edge's own wavevector, the next band of its spin lies 0.09 eV higher. Among the states within 0.1 eV of the edge, that vertical distance falls to zero.", "Holes: 12.2 mₑ at 24° from a, 32.7 along b and 68 at 17° from [101], with a harmonic mean of 23.5. Their density-of-states mass, with all bands and valleys, is 16.5 mₑ. At the edge's own wavevector, the next band of its spin lies 0.06 eV lower. Among the states within 0.1 eV of the edge, that vertical distance falls to zero.", "The gap of these bands, 1.73 eV, is well under HSE06's, 3.11, but HSE06 can overstate the gaps of such compounds, so either may be the nearer.", "The magnetic cell is twice as large as the crystal's primitive cell. That folds the bands, so the next band can be the same one, brought from another wavevector."], "on_the_method": {"known_error": "We have no test on magnets or on bands as narrow as its electrons' and holes', whose masses depend strongly on the functional and the U, and whose real carriers often hop as small polarons."}}, "run_times": {"this_property": ["r²SCAN+U single point with band energies, 8 runs (60 atoms, 64 k-points, spin-polarised): from 1.8 min (bands at 2 k-points) to 9.8 min (bands at 80 k-points) on 16 vCPUs (AMD EPYC), summing to 54 min.", "BoltzTraP2, band interpolation and Boltzmann transport (60 atoms, 30 bands, 292 irreducible k-points): 7 s on 4 vCPUs (Intel Xeon).", "Together these used 14 vCPU-hours."]}}